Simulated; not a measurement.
{"formula": "Hf3Au2In3", "space_group": "P-62m", "property": "Bader charges", "method": {"name": "r²SCAN, with Bader's analysis of the density", "program": "our DFT code", "known_error": "In our tests on over 100 crystals, our DFT code's and VASP's mean charges of an element differed by 0.01 e in the median, and by about 0.3 e at most, in perchlorates, where our DFT code's match a calculation with all the electrons."}, "notes": ["A Bader charge is not an oxidation state: in a salt it's usually smaller, and in an alloy it also counts how the atoms share the space.", "Our own script averages the atoms' charges, and gives any maximum of the density on a bond between two like atoms of a non-metal or metalloid to those atoms.", "Electrons between the atoms, as in an electride, count as an atom's unless the density has a maximum there.", "The values leave out spin–orbit coupling."], "values": {"mean_charges_e": {"Hf": 1.42, "Au": -1.6, "In": -0.35}, "mean_basin_volumes_Å3": {"Hf": 15.7, "Au": 24.2, "In": 23.5}}, "structure": {"cell": {"a": 7.734, "c": 3.203}, "sites": [["Hf", "3f", 0.398, 0, 0], ["Au", "2d", "1/3", "2/3", 0.5], ["In", "3g", 0.7662, 0, 0.5]], "relaxed_in": "r²SCAN", "starting_structure": "a calculated one from the Alexandria database"}, "ground_state": {"method": "r²SCAN", "program": "our DFT code", "energy_above_hull_meV_per_atom": 62, "magnetic_order": "none"}, "run_times": {"this_property": ["Our DFT code, r²SCAN single point with Bader charges (8 atoms, 784 k-points): 40 s on 4 vCPUs (AMD EPYC)."]}}